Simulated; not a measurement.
{"material": "Hf0.5Zr0.5O2 with La on 6.25% of the cation sites, Si on 3.12% of the cation sites and compensating vacancies on 1.56% of the O sites, stress-free", "series": ["Hf0.5Zr0.5O2 with 2 X on cation sites, 1 Si on cation sites and 1 anion vacancy, in a cell of 32 formula units, stress-free: the element X changes", "Fluorite oxides with 2 La on cation sites, 1 Si on cation sites and 1 anion vacancy, in a cell of 32 formula units, stress-free: the host changes", "Hf0.5Zr0.5O2 with 2 La on cation sites, 1 X on cation sites and 1 anion vacancy, in a cell of 32 formula units, stress-free: the element X changes", "Hf0.5Zr0.5O2 with 2n La on cation sites, n Si on cation sites and n anion vacancies, in a cell of 32 formula units, stress-free: the number n changes"], "method": "Plane-wave PAW DFT in our DFT code, with static nuclei, in a neutral periodic cell of 32 formula units, Zr15Hf14La2SiO63. Structures were searched with the learned potential PET-MAD, which also proposed the steps, and relaxed on r²SCAN+rVV10's forces at the k-point (¼, ¼, ¼). Values in r²SCAN, PBEsol and LDA are each relaxed again in that functional, on its own lattice, and HSE06's are single points on the r²SCAN+rVV10 structures. Energies, gaps and charges are taken on four k-points that include Γ, after a search for lower electronic states, which also tries spin in the main method, and in the others if the gap is narrow. A gap is between the last filled and the first empty level there, a defect's included. The smooth cutoff is centred at 570 eV, or 510 eV in HSE06. The cell's edges are free and its angles held. The polar phase's long axis is a, its polar and spacer layers alternate along b, and its polar axis is c. Space groups are those of the pure oxides. The starting state was tested for a plateau by relaxing its atoms further, towards 0.001 eV/Å, and then its cell if they moved, and any fall of over 0.5 meV per formula unit was kept. The reversed states and any minimum on a route weren't tested so. The cations are in one fixed quasi-random arrangement. Coordinations are Hoppe's effective ones, with their weighted bond lengths. The dopants' and vacancies' sites aren't searched again in the reversed state, so it can differ in energy. Uniform reversal is a climbing elastic band on which the rows of anions along c are held in step, as is the ions' net shift along a and b. The atoms are otherwise free. A barrier is its top over the starting state. That top wasn't tested for a second unstable direction, so a lower way may lie beside it. The polarisation is half the charge that a reversal moves along c, by Berry phases. Those phases, and the images' and the reversed state's energies, are at (¼, ¼, ¼). The steepest slope is the field along c at which the band's own path would run downhill throughout. Nothing is relaxed in a field, so it only estimates the intrinsic coercive field. Real films switch by nuclei and moving walls, at lower fields. The free path holds no atoms, and its barrier depends on the cell's size. It was searched with PET-MAD, on which its way between the saddles rests. The other methods have only the saddle that is highest in the main one.", "known_errors": ["The checks against measurements give mean differences, for r²SCAN+rVV10 unless another method is named. Our marks were set beforehand. A value's is in brackets, and changes between compositions or stresses have to be within 50% of their size, with 80% going the right way.", "The polarisation by the tetragonal route, against spontaneous ones inferred from Y-doped HfO2 films: 12% off on 3 values (mark 20%). This met our marks.", "That polarisation, against √3 times the remanent one of (111) HfO2 films with Ce, Y or Zr: 2.1 times as large on 5 values (mark 20%); the changes are 46% off; 2 of 2 go the right way. This missed our marks. A remanent value counts only the part of a film that is polar and switches.", "The steepest slope of a uniform reversal's energy against its polarisation, on the route where it's least, against the coercive fields along c of (111) HfO2 films with Ce, Y or Zr: 7.7 times as large on 5 values (mark 50%). This missed our marks. Films switch by nuclei and moving walls.", "Barriers have no measured values. Other dopants weren't checked, nor the effects of vacancies or strain.", "VASP's r²SCAN+rVV10 differs by 4% on 22 barriers (of 74 meV per formula unit on average).", "In undoped crystals, on 24 barriers (of 106 meV per formula unit on average), the differences from the RPA are 5% for r²SCAN+rVV10, 7% for r²SCAN, 5% for PBEsol, 9% for LDA and 12% for HSE06.", "The free path is searched twice, the second time harder, and the lower sound one is kept. ", "Our DFT code warns that the Berry phases' mesh is coarse, but 2×2×4 k-points changed 15 polarisations by 0.3% at most.", "Another quasi-random arrangement of the dopants changed 48 uniform barriers by 11% on average, and 37 meV per formula unit at most."], "doubts": ["Some of these results are doubtful; see the notes after them."], "starting_state": {"r²SCAN+rVV10": {"a_b_c_A": [5.273, 5.074, 5.131], "volume_per_cation_site_A3": 34.32, "by_element": {"La": {"coordination": 6.9, "bond_A": 2.395, "bader_charge_e": 2.15}, "Hf": {"coordination": 6.5, "bond_A": 2.126, "bader_charge_e": 2.73}, "Zr": {"coordination": 6.6, "bond_A": 2.144, "bader_charge_e": 2.69}, "Si": {"coordination": 4.0, "bond_A": 1.66, "bader_charge_e": 3.28}, "O": {"coordination": 3.1, "bond_A": 2.109, "bader_charge_e": -1.37}}, "mean_anion_shifts_from_fluorite_A": {"tetragonal_along_a": 0.329, "polar_along_c": 0.236, "antipolar_along_c": 0.273}}, "gap_eV": {"r²SCAN+rVV10": 4.31, "HSE06": 5.44}}, "uniform_reversal": {"by the tetragonal structure": {"motion": "The threefold oxygens go back through their fluorite sites, and the same layers end polar.", "barrier_meV_per_formula_unit": {"r²SCAN+rVV10": 37.6, "HSE06": 33.3}, "polarisation_uC_per_cm2": {"r²SCAN+rVV10": 45.7, "r²SCAN": 44.2, "PBEsol": 46.3, "LDA": 48.0}, "reversed_state's_energy_meV_per_formula_unit": {"r²SCAN+rVV10": -10.7, "r²SCAN": -9.1, "PBEsol": -9.4, "LDA": -11.9}, "no_field": "In r²SCAN+rVV10, r²SCAN, PBEsol and LDA the band takes another way, or is too irregular for one.", "r²SCAN+rVV10": {"tetragonal_minimum": "yes", "note": "A structure on the way lies below both polar states, so they're only metastable against it.", "anions'_mean_travel_against_the_cations_A": 0.507, "effective_charge_of_an_anion_over_that_travel_e": -1.96, "images": {"charge_switched_uC_per_cm2": [0.0, 4.9, 7.4, 12.2, 17.1, 28.5, 40.8, 48.5, 49.1, 52.0, 58.5, 66.9, 75.4, 80.1, 85.5, 91.5], "energy_meV_per_formula_unit": [0.0, 8.4, 14.9, 26.1, 37.5, 12.1, 11.6, -7.2, -22.5, -15.9, -3.4, 3.9, 1.5, -5.8, -10.7], "largest_force_left_eV_per_A": 0.06}}, "top": {"r²SCAN+rVV10": {"a_b_c_A": [5.292, 5.113, 5.105], "volume_per_cation_site_A3": 34.53, "by_element": {"La": {"coordination": 7.4, "bond_A": 2.411, "bader_charge_e": 2.16}, "Hf": {"coordination": 6.1, "bond_A": 2.112, "bader_charge_e": 2.72}, "Zr": {"coordination": 6.3, "bond_A": 2.137, "bader_charge_e": 2.69}, "Si": {"coordination": 4.0, "bond_A": 1.678, "bader_charge_e": 3.26}, "O": {"coordination": 3.0, "bond_A": 2.103, "bader_charge_e": -1.37}}, "mean_anion_shifts_from_fluorite_A": {"tetragonal_along_a": 0.328, "polar_along_c": 0.137, "antipolar_along_c": 0.134}}, "gap_eV": {"r²SCAN+rVV10": 4.34, "HSE06": 5.5}}}, "with the layers changing roles": {"motion": "The spacer layers turn polar as the polar ones turn into spacers. Halfway is the Pbcn structure, or the tetragonal one where the antipolar shift vanishes.", "barrier_meV_per_formula_unit": {"r²SCAN+rVV10": 55.1, "r²SCAN": 50.5, "PBEsol": 46.9, "LDA": 41.2, "HSE06": 57.5}, "polarisation_uC_per_cm2": {"r²SCAN+rVV10": 48.6, "r²SCAN": 46.8, "PBEsol": 48.8, "LDA": 49.4}, "steepest_slope_as_a_field_there_and_back_MV_per_cm": {"r²SCAN+rVV10": [15.7, 13.8], "r²SCAN": [23.1, 10.7], "PBEsol": [12.9, 10.9], "LDA": [13.0, 25.1]}, "reversed_state's_energy_meV_per_formula_unit": {"r²SCAN+rVV10": 5.4, "r²SCAN": 10.7, "PBEsol": 2.8, "LDA": -1.3}, "antipolar_shift_near_halfway_A": {"r²SCAN+rVV10": 0.0, "r²SCAN": -0.01, "PBEsol": -0.01, "LDA": 0.02}, "r²SCAN+rVV10": {"anions'_mean_travel_against_the_cations_A": 0.539, "effective_charge_of_an_anion_over_that_travel_e": -1.96, "images": {"charge_switched_uC_per_cm2": [0.0, 3.5, 3.9, 8.2, 13.5, 20.9, 27.2, 36.2, 44.8, 62.4, 76.0, 87.3, 97.3], "energy_meV_per_formula_unit": [0.0, 5.9, 14.3, 18.9, 27.2, 40.6, 55.1, 38.1, 15.8, 21.2, 33.2, 16.9, 5.4], "largest_force_left_eV_per_A": 0.05}}, "top": {"r²SCAN+rVV10": {"a_b_c_A": [5.264, 5.096, 5.092], "volume_per_cation_site_A3": 34.15, "by_element": {"La": {"coordination": 7.5, "bond_A": 2.418, "bader_charge_e": 2.15}, "Hf": {"coordination": 6.1, "bond_A": 2.11, "bader_charge_e": 2.72}, "Zr": {"coordination": 6.4, "bond_A": 2.142, "bader_charge_e": 2.69}, "Si": {"coordination": 5.1, "bond_A": 1.801, "bader_charge_e": 3.27}, "O": {"coordination": 3.1, "bond_A": 2.117, "bader_charge_e": -1.37}}, "mean_anion_shifts_from_fluorite_A": {"tetragonal_along_a": 0.299, "polar_along_c": 0.079, "antipolar_along_c": 0.099}}, "gap_eV": {"r²SCAN+rVV10": 4.3, "HSE06": 5.42}}}, "across the cation planes": {"motion": "The threefold oxygens go on through a plane of cations, by the Pbcm structure. That moves charge the opposite way to the other two routes.", "barrier_meV_per_formula_unit": {"r²SCAN+rVV10": 140.4, "r²SCAN": 151.2, "PBEsol": 130.9, "LDA": 126.9, "HSE06": 167.1}, "polarisation_uC_per_cm2": {"r²SCAN+rVV10": 70.1, "r²SCAN": 71.7, "PBEsol": 71.2, "LDA": 72.6}, "steepest_slope_as_a_field_there_and_back_MV_per_cm": {"r²SCAN+rVV10": [17.3, 17.8], "r²SCAN": [17.4, 15.9], "PBEsol": [13.2, 31.7]}, "reversed_state's_energy_meV_per_formula_unit": {"r²SCAN+rVV10": 20.7, "r²SCAN": 23.5, "PBEsol": 3.6, "LDA": -0.8}, "no_field": "In LDA the band takes another way, or is too irregular for one.", "r²SCAN+rVV10": {"anions'_mean_travel_against_the_cations_A": 0.753, "effective_charge_of_an_anion_over_that_travel_e": -2.03, "images": {"charge_switched_uC_per_cm2": [0.0, 7.9, 17.0, 29.0, 43.6, 59.4, 75.6, 94.1, 109.5, 120.8, 130.5, 135.3, 140.6, 140.3], "energy_meV_per_formula_unit": [0.0, 19.7, 27.8, 59.1, 98.7, 129.9, 140.5, 127.0, 100.3, 76.9, 49.9, 46.3, 29.9, 20.7], "largest_force_left_eV_per_A": 0.04}}, "top": {"r²SCAN+rVV10": {"a_b_c_A": [5.292, 5.023, 5.063], "volume_per_cation_site_A3": 33.65, "by_element": {"La": {"coordination": 7.0, "bond_A": 2.406, "bader_charge_e": 2.14}, "Hf": {"coordination": 6.1, "bond_A": 2.11, "bader_charge_e": 2.71}, "Zr": {"coordination": 6.2, "bond_A": 2.135, "bader_charge_e": 2.67}, "Si": {"coordination": 4.0, "bond_A": 1.661, "bader_charge_e": 3.29}, "O": {"coordination": 2.9, "bond_A": 2.089, "bader_charge_e": -1.36}}, "mean_anion_shifts_from_fluorite_A": {"tetragonal_along_a": 0.35, "polar_along_c": 0.637, "antipolar_along_c": 0.638}}, "gap_eV": {"r²SCAN+rVV10": 4.21, "HSE06": 5.3}}}}, "easiest_uniform_route": {"r²SCAN+rVV10": "by the tetragonal structure", "LDA": "by the tetragonal structure", "HSE06": "by the tetragonal structure"}, "lowest_free_path_found": {"search": "PET-MAD relaxed 14 paths, towards 3 reversed states. The one that was kept, by its r²SCAN+rVV10 top, began as the route by the tetragonal structure, taken as a moving front. It has 4 high summits in PET-MAD, of which r²SCAN+rVV10 refined 1.", "barrier_meV_per_formula_unit": {"r²SCAN+rVV10": 18.8, "r²SCAN": 16.5, "PBEsol": 15.1, "LDA": 17.4, "HSE06": 14.6}, "PET-MAD": {"deepest_well_on_the_way_under_both_polar_states_meV_per_formula_unit": 8}, "r²SCAN+rVV10": {"barrier_eV_per_cell": 0.6, "barrier_over_the_lowest_uniform_one": 0.5, "rows_of_oxygen_at_the_top": {"under a fifth of the way": 7, "on their way": 1, "over four fifths of the way": 0}}, "top": {"r²SCAN+rVV10": {"a_b_c_A": [5.301, 5.098, 5.106], "volume_per_cation_site_A3": 34.49, "by_element": {"La": {"coordination": 7.0, "bond_A": 2.392, "bader_charge_e": 2.16}, "Hf": {"coordination": 6.4, "bond_A": 2.122, "bader_charge_e": 2.72}, "Zr": {"coordination": 6.5, "bond_A": 2.14, "bader_charge_e": 2.69}, "Si": {"coordination": 4.0, "bond_A": 1.679, "bader_charge_e": 3.26}, "O": {"coordination": 3.1, "bond_A": 2.107, "bader_charge_e": -1.36}}, "mean_anion_shifts_from_fluorite_A": {"tetragonal_along_a": 0.351, "polar_along_c": 0.217, "antipolar_along_c": 0.224}}, "gap_eV": {"r²SCAN+rVV10": 4.26, "HSE06": 5.42}}}, "changes": {"from": "Hf0.5Zr0.5O2, stress-free", "the barrier to uniform reversal by the tetragonal structure, in meV per formula unit": {"r²SCAN+rVV10": -24.6, "HSE06": -26.1, "methods_agree_on_the_sign": "yes"}, "the barrier to uniform reversal with the layers changing roles, in meV per formula unit": "Not compared, as the two cases' bands pass by different structures halfway.", "the barrier to uniform reversal across the cation planes, in meV per formula unit": {"r²SCAN+rVV10": -7.8, "r²SCAN": -10.6, "PBEsol": -21.5, "LDA": -21.4, "HSE06": -14.4, "methods_agree_on_the_sign": "yes"}, "the barrier on the lowest free path found, in meV per formula unit": {"r²SCAN+rVV10": -38.0, "r²SCAN": -44.9, "PBEsol": -41.2, "LDA": -38.5, "methods_agree_on_the_sign": "yes", "note": "The two paths lead to different reversed states, by different routes, which the methods can rank differently."}, "the polarisation that reverses by the tetragonal structure, in μC/cm²": {"r²SCAN+rVV10": -8.1, "r²SCAN": -7.8, "PBEsol": -8.2, "LDA": -8.7, "methods_agree_on_the_sign": "yes"}, "the polarisation that reverses across the cation planes, in μC/cm²": {"r²SCAN+rVV10": 2.8, "r²SCAN": 3.2, "PBEsol": 4.2, "LDA": 5.9, "methods_agree_on_the_sign": "yes"}}, "r²SCAN+rVV10_structure_at_the_top_by_the_tetragonal_structure": {"cell_A": [[10.583, 0.0, 0.0], [0.0, 10.226, 0.0], [0.0, 0.0, 10.211]], "fractional_positions": {"La": "0.0090 0.9959 0.0101; 0.4944 0.4934 0.4954", "Hf": "0.0087 0.0080 0.5099; 0.9906 0.2434 0.7546; 0.9982 0.4987 0.5208; 0.9789 0.7519 0.2601; 0.2653 0.2388 0.4937; 0.2609 0.7525 0.5107; 0.5177 0.2465 0.2548; 0.4927 0.2447 0.7571; 0.5184 0.5144 0.9935; 0.4995 0.7526 0.2473; 0.7409 0.0049 0.7531; 0.7670 0.2503 0.0020; 0.7628 0.2414 0.5053; 0.7659 0.7441 0.9943", "Zr": "0.9919 0.2480 0.2586; 0.0191 0.4968 0.0142; 0.9944 0.7412 0.7559; 0.2418 0.9985 0.2615; 0.2399 0.0106 0.7531; 0.2575 0.2394 0.9991; 0.2425 0.5076 0.7537; 0.2699 0.7419 0.0131; 0.5128 0.0086 0.0052; 0.5086 0.9989 0.5053; 0.4884 0.7487 0.7529; 0.7444 0.0074 0.2550; 0.7412 0.5105 0.2505; 0.7406 0.5086 0.7518; 0.7546 0.7469 0.5051", "Si": "0.1955 0.5452 0.3049", "O": "0.1544 0.1317 0.1420; 0.1093 0.1453 0.3895; 0.1404 0.1434 0.6314; 0.1220 0.1544 0.8784; 0.0915 0.3797 0.1637; 0.1669 0.4208 0.4113; 0.0790 0.4042 0.6788; 0.1845 0.4082 0.9270; 0.1723 0.6033 0.1530; 0.0898 0.6395 0.3831; 0.1385 0.6388 0.6269; 0.1101 0.6399 0.8906; 0.1058 0.8622 0.1710; 0.1658 0.9019 0.4238; 0.0769 0.9026 0.6684; 0.1859 0.8893 0.9036; 0.4002 0.1544 0.1283; 0.3588 0.0906 0.3913; 0.3926 0.1279 0.6291; 0.3617 0.1115 0.8828; 0.3900 0.3346 0.3666; 0.3312 0.3678 0.6391; 0.4200 0.3596 0.9065; 0.4174 0.6385 0.1126; 0.3248 0.6179 0.3602; 0.3784 0.6317 0.6328; 0.3625 0.6159 0.8775; 0.3488 0.8772 0.1546; 0.4218 0.8384 0.4152; 0.3355 0.8720 0.6531; 0.4288 0.8535 0.9142; 0.6505 0.1412 0.1285; 0.6103 0.1274 0.3814; 0.6451 0.1354 0.6289; 0.6075 0.1433 0.8806; 0.5654 0.4071 0.1554; 0.6665 0.3706 0.3854; 0.5922 0.3879 0.6730; 0.6778 0.4046 0.9170; 0.6561 0.6372 0.1191; 0.6110 0.6404 0.3630; 0.6408 0.6406 0.6287; 0.6150 0.6457 0.8727; 0.5892 0.9032 0.1614; 0.6654 0.8940 0.4079; 0.5812 0.8997 0.6646; 0.6726 0.9051 0.9146; 0.8856 0.1278 0.1447; 0.8587 0.1113 0.3911; 0.8930 0.1187 0.6333; 0.8537 0.1241 0.8737; 0.8346 0.3683 0.1524; 0.9200 0.3549 0.4125; 0.8407 0.3655 0.6492; 0.9313 0.3499 0.9143; 0.9045 0.6180 0.1387; 0.8510 0.6100 0.3922; 0.8891 0.6189 0.6391; 0.8611 0.6027 0.8895; 0.8392 0.8617 0.1521; 0.9146 0.8623 0.4078; 0.8299 0.8637 0.6506; 0.9053 0.8454 0.8918"}}, "notes_on_the_results": {"doubts": ["On the route by the tetragonal structure, in r²SCAN+rVV10, r²SCAN, PBEsol and LDA, an atom ends on another site than its own, as when it fills a vacancy. That hop is part of the route's energies and of the charge that it moves.", "On the route with the layers changing roles, in r²SCAN+rVV10, r²SCAN, PBEsol and LDA, an atom ends on another site than its own, as when it fills a vacancy. That hop is part of the route's energies and of the charge that it moves.", "On the route across the cation planes, in r²SCAN+rVV10, r²SCAN, PBEsol and LDA, an atom ends on another site than its own, as when it fills a vacancy. That hop is part of the route's energies and of the charge that it moves."]}, "run_times": ["tighter r²SCAN+rVV10 relaxations of the phases in our DFT code, 12 runs (95 atoms): 54 to 552 s each on 8 vCPUs (AMD EPYC, Intel Xeon).", "one route's r²SCAN+rVV10 relaxations and elastic bands in our DFT code, with starts and steps from PET-MAD, 4 runs (95 atoms): 816 to 3,180 s each on 8 vCPUs (AMD EPYC, Intel Xeon).", "a search for paths with PET-MAD, and its r²SCAN+rVV10 saddles in our DFT code, 2 runs (95 atoms): 1,352 to 2,721 s each on 16 vCPUs (AMD EPYC, Intel Xeon).", "r²SCAN+rVV10 single points in our DFT code, with a search for lower electronic states and Bader charges (95 atoms): 1,145 s on 16 vCPUs (Intel Xeon).", "the phases, bands and saddle relaxed again in r²SCAN, in our DFT code, with steps from PET-MAD (95 atoms): 2,609 s on 8 vCPUs (Intel Xeon).", "tighter r²SCAN relaxations of the phases in our DFT code (95 atoms): 392 s on 8 vCPUs (Intel Xeon).", "r²SCAN single points in our DFT code, with a search for lower electronic states (95 atoms): 537 s on 16 vCPUs (AMD EPYC).", "the phases, bands and saddle relaxed again in PBEsol, in our DFT code, with steps from PET-MAD (95 atoms): 2,299 s on 8 vCPUs (Intel Xeon).", "tighter PBEsol relaxations of the phases in our DFT code (95 atoms): 229 s on 8 vCPUs (AMD EPYC).", "PBEsol single points in our DFT code, with a search for lower electronic states (95 atoms): 97 s on 16 vCPUs (AMD EPYC).", "the phases, bands and saddle relaxed again in LDA, in our DFT code, with steps from PET-MAD (95 atoms): 6,353 s on 8 vCPUs (Intel Xeon).", "tighter LDA relaxations of the phases in our DFT code (95 atoms): 262 s on 8 vCPUs (Intel Xeon).", "LDA single points in our DFT code, with a search for lower electronic states (95 atoms): 495 s on 8 vCPUs (Intel Xeon).", "HSE06 single points in our DFT code, with a search for lower electronic states (95 atoms): 72 s on one H100.", "r²SCAN+rVV10 single points in our DFT code, with a search for lower electronic states and Berry phases (95 atoms): 2,179 s on 16 vCPUs (Intel Xeon).", "r²SCAN single points in our DFT code, with a search for lower electronic states and Berry phases (95 atoms): 2,239 s on 16 vCPUs (AMD EPYC).", "PBEsol single points in our DFT code, with a search for lower electronic states and Berry phases (95 atoms): 674 s on 16 vCPUs (Intel Xeon).", "LDA single points in our DFT code, with a search for lower electronic states and Berry phases (95 atoms): 922 s on 8 vCPUs (Intel Xeon).", "r²SCAN+rVV10 single points in our DFT code, with a search for lower electronic states, 2 runs (95 atoms): 185 s each on 16 vCPUs (Intel Xeon, Intel Xeon 6975P-C)."]}